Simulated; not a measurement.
{"subject": "Diffusion of one Mo adatom on Ir(110)", "series": ["Adatoms on Ir(110), in which the adatom changes", "Mo adatoms on metals' fcc (110) faces, in which the substrate's metal changes"], "substrate": "The cell has Ir₈₄ and one adatom, in 10.83 × 11.49 Å at 90°, and is 23.6 Å high. It was cut from the fcc crystal (a = 3.830 Å in PBEsol), with close-packed rows along x, and its lowest 36 atoms are held. The clean slab was relaxed in each semilocal method, also from one random shake, which found nothing lower by over 0.02 eV. No other reconstruction was tried, whatever the real face does.", "method": {"PBEsol": "Plane-wave PAW in the DFT code, with a cutoff of 420 eV (the middle of a smooth one), 3 × 3 k-points centred on Γ, Gaussian smearing of 0.15 eV extrapolated to zero, and a dipole correction. Spin is collinear, with a free moment. Each site and saddle is converged to 0.03 eV/Å on DFT's own forces, and each saddle's DFT curvature along its path is negative or nearly zero, unless a doubt says otherwise. Forces had an SCF tolerance of 1e-6 eV an atom, which is looser than the default. Each energy had the default, and the program's search for lower electronic states. In a magnetic slab that search keeps the order of the slab's moments.", "r²SCAN+rVV10": "Converged in the same way at its own lattice constant (+0.1%), with a cutoff of 570 eV. Its points began at PBEsol's, and it had no search of its own for other sites or paths.", "RPBE": "Converged in the same way at its own lattice constant (+1.5%), with a cutoff of 420 eV. Its points began at PBEsol's, and it had no search of its own for other sites or paths.", "search": "The learned potential PET-MAD-S v1.6.0, corrected to this case's 23 PBEsol points, proposed the structures. From 9 unlike places it found 1 site and traced 2 paths between sites, and 2 exchanges with one surface atom, of which DFT followed the lowest if it came within about 0.6 eV of the hops. Every energy here is DFT's, but which sites a saddle joins, and the stability of each point in other directions, rest on that corrected potential.", "left_out": "The energies have no zero-point or thermal part, and no spin–orbit coupling. The cell is neutral, and the surface has no defects but those named."}, "known_errors": ["Against 87 measured barriers on flat faces, mostly of metals, r²SCAN+rVV10's median error is 26% (0.08 eV), more often too high than too low, which misses our mark of 20%. Between cases that share an adatom or a substrate and differ by over 0.1 eV, it has the right order in 169 of 186 pairs, with a mean error of 47% of the mean difference. The measurements have errors too, and those of different laboratories sometimes differ severalfold. On the 67 that all three have, the median errors are 25% in r²SCAN+rVV10, 26% in PBEsol and 19% in RPBE.", "Against 26 measured adsorption energies of metal atoms, nearly all on metals, r²SCAN+rVV10's median error is 26% (0.53 eV; always guessing the measured median gives 15%), and it binds too strongly in 21. That misses our mark of 10%.", "A harder search from other starts, begun on another potential, was made for 24 random cases of this sort. It changed none of 31 barriers by over 0.03 eV, and 2 more had a value in only one of the searches. Rearranged structures are only met by chance, and it met one over 0.1 eV below the usual search's lowest in 1 of those cases. In one its lowest site was 1.6 eV (20%) higher.", "In 15 random cases on flat metals, two more layers with a finer k-mesh and more vacuum changed barriers by a mean of 0.01 eV (2% of their mean size) and at most 0.03 eV, and adsorption energies by a mean of 0.04 eV (1% or less of their mean size) and at most 0.14 eV. In 1 case the larger cell gave no barrier. In one more the two cells' lowest sites were unlike structures, 2.8 eV apart.", "In 11 random cases on flat metals, a wider cell changed barriers by a mean of 0.01 eV (3% of their mean size) and at most 0.07 eV, and adsorption energies by a mean of 0.04 eV (1% of their mean size) and at most 0.11 eV. In one more the two cells' lowest sites were unlike structures, 1.1 eV apart."], "meanings": "An adsorption energy is from the clean slab and the free atom, and is negative where the atom binds. A barrier for hopping is the highest saddle on the lowest route that was found from the adatom's lowest site to a copy of it, less that site's energy. A structure counts as rearranged, and not as a site, if an atom of the slab has left its place, or if the adatom lies over 2 Å below where it would touch the slab from above (by covalent radii). In an exchange the adatom takes a surface atom's place, and that atom becomes the adatom. Its barrier also counts from the lowest site.", "doubts": ["Some of these results are doubtful; see the notes after them."], "energies_eV": {"barrier for hopping, in the easiest direction": {"PBEsol": 0.862, "r²SCAN+rVV10": 0.799, "RPBE": 0.786}, "barrier for hopping, in any other direction": {"PBEsol": 1.909, "r²SCAN+rVV10": 1.661, "RPBE": 1.552}, "barrier for exchange with a surface atom": {"PBEsol": 0.933, "r²SCAN+rVV10": 0.89, "RPBE": 0.811}, "adsorption energy": {"PBEsol": -6.976, "r²SCAN+rVV10": -5.9, "RPBE": -5.491}}, "agreement_between_methods": ["The barrier for hopping spans 0.076 eV among these 3 methods, or 9% of their mean size.", "The adsorption energy spans 1.485 eV among these 3 methods, or 24% of their mean size.", "Of the easiest hop and exchange, the easiest hop is lower in PBEsol, r²SCAN+rVV10 and RPBE.", "They agree on the sign of each energy that more than one of them gives."], "rates_per_second": {"about": "At 25, 100, 250 and 400 °C, for crossing one copy of that saddle from the site that its barrier counts from, by transition-state theory with no tunnelling or recrossing. Every method takes PBEsol's prefactors, which treat the adatom alone, on a held slab, as a quantum harmonic oscillator. The prefactors haven't been checked against measurements, and an error of 0.1 eV in a barrier changes a rate 49-fold at 25 °C and 5.6-fold at 400 °C.", "hopping, in the easiest direction": {"prefactor": "1.7e12, 1.7e12, 1.7e12, 1.7e12 (from vibrations of 2.5, 3.4 and 7.3 THz at the site, and 6.0 and 6.3 THz across the saddle)", "PBEsol": "4.4e-3, 3.8e0, 8.2e3, 5.8e5", "r²SCAN+rVV10": "5.2e-2, 2.7e1, 3.3e4, 1.7e6", "RPBE": "8.6e-2, 4.0e1, 4.4e4, 2.2e6", "fastest_over_slowest": "19, 11, 5.4, 3.7"}, "hopping, in any other direction": {"prefactor": "1.6e12, 1.6e12, 1.6e12, 1.6e12 (from vibrations of 2.5, 3.4 and 7.3 THz at the site, and 5.2 and 7.5 THz across the saddle)", "PBEsol": "8.6e-21, 2.6e-14, 6.6e-7, 8.2e-3", "r²SCAN+rVV10": "1.3e-16, 5.9e-11, 1.6e-4, 5.9e-1", "RPBE": "9.3e-15, 1.8e-9, 1.8e-3, 3.9e0", "fastest_over_slowest": "1.1e6, 6.6e4, 2.7e3, 4.7e2"}, "exchange with a surface atom": {"prefactor": "1.7e12, 1.7e12, 1.7e12, 1.7e12 (assumed to be that for hopping in the easiest direction, so these rates may be tenfold off or more)", "PBEsol": "2.8e-4, 4.2e-1, 1.7e3, 1.7e5", "r²SCAN+rVV10": "1.5e-3, 1.6e0, 4.4e3, 3.6e5", "RPBE": "3.2e-2, 1.8e1, 2.6e4, 1.4e6", "fastest_over_slowest": "1.2e2, 44, 15, 8.2"}}, "routes_in_PBEsol": {"barrier for hopping, in the easiest direction": "The route runs along the close-packed rows. On the corrected potential the route has 1 move, of 2.7 Å, and advances by (2.7, 0.0) Å.", "barrier for hopping, in any other direction": "The route runs across the close-packed rows. On the corrected potential the route has 1 move, of 3.8 Å, and advances by (0.0, 3.8) Å.", "barrier for exchange with a surface atom": "On the corrected potential the Ir atom that is pushed out ends 4.6 Å from where the adatom was, across the close-packed rows."}, "sites_and_saddles_in_PBEsol": {"lowest site": {"place": "a hollow of the trough", "nearest_neighbours_A": "1 Ir at 2.49, 4 Ir at 2.57", "height_over_the_clean_slab's_outermost_atom_A": 1.24, "most_displaced_atom_of_the_slab": "Ir, by 0.11 Å", "adatom's_Bader_charge_e": 0.79, "adatom's_Hirshfeld_moment_muB": 0.0, "change_in_the_work_function_eV": -0.35, "atoms_around_the_adatom_A": "Mo 0.00 0.00 0.00; Ir 0.00 0.00 -2.49; Ir -1.36 -1.83 -1.17; Ir 1.37 -1.83 -1.17; Ir -1.36 1.84 -1.17; Ir 1.37 1.84 -1.17; Ir -2.74 0.00 -2.44; Ir 2.74 0.00 -2.44"}, "saddle of the hop in the easiest direction": {"energy_over_the_lowest_site_eV": 0.862, "place": "a long bridge, in the trough", "nearest_neighbours_A": "2 Ir at 2.37, 2 Ir at 2.64", "height_over_the_clean_slab's_outermost_atom_A": 1.17, "most_displaced_atom_of_the_slab": "Ir, by 0.15 Å", "adatom's_Bader_charge_e": 0.79, "adatom's_Hirshfeld_moment_muB": 0.0, "change_in_the_work_function_eV": -0.43, "adatom's_rough_share_of_the_motion_along_the_path": 0.93, "atoms_around_the_adatom_A": "Mo 0.00 0.00 0.00; Ir 0.00 -2.07 -1.15; Ir 0.00 2.07 -1.15; Ir -1.35 0.00 -2.27; Ir 1.35 0.00 -2.27; Ir 2.73 -1.94 -1.13; Ir -2.73 -1.94 -1.13; Ir -2.73 1.94 -1.13; Ir 2.73 1.94 -1.13"}, "saddle of the hop in another direction": {"energy_over_the_lowest_site_eV": 1.909, "place": "a short bridge, on a row", "nearest_neighbours_A": "2 Ir at 2.27", "height_over_the_clean_slab's_outermost_atom_A": 1.81, "most_displaced_atom_of_the_slab": "Ir, by 0.13 Å", "adatom's_Bader_charge_e": 0.62, "adatom's_Hirshfeld_moment_muB": 1.09, "cell's_moment_muB": 0.84, "change_in_the_work_function_eV": -0.69, "adatom's_rough_share_of_the_motion_along_the_path": 0.99, "atoms_around_the_adatom_A": "Mo 0.00 0.00 0.00; Ir -1.46 0.01 -1.74; Ir 1.46 0.01 -1.74; Ir 0.00 -1.89 -3.00; Ir 0.00 1.92 -3.00; Ir -1.35 -3.82 -1.81; Ir 1.35 -3.82 -1.81; Ir -1.35 3.85 -1.81; Ir 1.35 3.85 -1.81; Ir -2.72 -1.91 -2.98; Ir 2.72 -1.91 -2.98; Ir -4.08 0.01 -1.81; Ir 4.08 0.01 -1.81; Ir -2.71 1.94 -2.98; Ir 2.72 1.94 -2.98"}, "saddle of the exchange": {"energy_over_the_lowest_site_eV": 0.933, "nearest_neighbours_A": "1 Ir at 2.31, 1 Ir at 2.45, 1 Ir at 2.56, 1 Ir at 2.68, 1 Ir at 2.75", "height_over_the_clean_slab's_outermost_atom_A": 0.88, "most_displaced_atom_of_the_slab": "Ir, by 0.94 Å, with its neighbours 1 Mo at 2.31, 1 Ir at 2.51, 1 Ir at 2.61, 1 Ir at 2.65 Å", "adatom's_Bader_charge_e": 0.86, "adatom's_Hirshfeld_moment_muB": 0.0, "change_in_the_work_function_eV": -0.14, "adatom's_rough_share_of_the_motion_along_the_path": 0.25, "atoms_around_the_adatom_A": "Mo 0.00 0.00 0.00; Ir -0.59 -2.21 -0.35; Ir 1.01 0.47 -2.18; Ir -0.38 2.38 -0.85; Ir -1.72 0.42 -2.02; Ir 2.23 -1.38 -0.83; Ir 2.33 2.36 -0.86; Ir -3.09 -1.52 -0.85; Ir -0.39 -1.46 -3.47; Ir -3.10 2.38 -0.85; Ir 0.97 -3.37 -2.09"}, "end of the exchange": {"nearest_neighbours_A": "1 Ir at 2.49, 1 Ir at 2.56, 1 Ir at 2.62, 1 Ir at 2.64, 1 Ir at 2.67, 1 Ir at 2.68, 1 Ir at 2.69, 1 Ir at 2.82", "height_over_the_clean_slab's_outermost_atom_A": 0.07, "most_displaced_atom_of_the_slab": "Ir, by 2.57 Å, with its neighbours 1 Mo at 2.49, 1 Ir at 2.53, 1 Ir at 2.62, 1 Ir at 2.64, 1 Ir at 2.74 Å", "place": "in the place of the atom that it pushed out", "adatom's_Bader_charge_e": 1.02, "adatom's_Hirshfeld_moment_muB": 0.0, "change_in_the_work_function_eV": -0.11, "atoms_around_the_adatom_A": "Mo 0.00 0.00 0.00; Ir -1.32 -1.72 1.21; Ir 1.33 -1.79 -1.25; Ir -1.39 -1.80 -1.32; Ir -0.03 0.11 -2.64; Ir -1.38 1.96 -1.18; Ir 1.31 2.00 -1.21; Ir 2.69 0.09 -0.07; Ir -2.81 0.05 -0.02; Ir -0.05 -3.68 -0.01; Ir 2.67 0.11 -2.68; Ir -2.75 0.10 -2.68; Ir -0.04 3.93 -0.07"}}, "clean_surface": {"work_function_eV": {"PBEsol": 5.07, "r²SCAN+rVV10": 5.05, "RPBE": 4.83}, "top_layer's_d_band_centre_from_the_Fermi_level_eV": {"PBEsol": {"Ir": -2.09}}, "largest_Hirshfeld_moment_of_an_atom_muB": {"PBEsol": 0.0, "r²SCAN+rVV10": 0.41, "RPBE": 0.0}}, "free_atom": {"moment_muB": {"PBEsol": 6.0, "r²SCAN+rVV10": 6.0, "RPBE": 6.0}}, "notes_on_the_results": {"doubts": ["For the lowest site, saddle of the exchange and clean slab, the program warned in r²SCAN+rVV10 that it couldn't confirm the electronic state as the lowest.", "The clean slab is magnetic in r²SCAN+rVV10 (up to 0.41 μB on an atom), but not in PBEsol and RPBE. That magnetism may be an error of the functional, which its values then carry."]}, "run_times": ["r²SCAN+rVV10 relaxation of a bulk metal in the DFT code (1 atoms): 12 s on 8 vCPUs (AMD EPYC).", "r²SCAN+rVV10 relaxation of a clean slab (84 atoms): 2,723 s on 16 vCPUs (AMD EPYC).", "PBEsol relaxation of a bulk metal in the DFT code (1 atoms): 8 s on 8 vCPUs (AMD EPYC).", "PBEsol relaxation of a clean slab, 2 runs (84 atoms): 101 to 340 s each on 16 vCPUs (AMD EPYC).", "search for sites and paths on the learned potential PET-MAD-S v1.6.0 (85 atoms): 341 s on 8 vCPUs (AMD EPYC).", "PBEsol single points that steer the search in the DFT code, 5 runs (85 atoms): 163 to 403 s each on 16 vCPUs (Intel Xeon).", "search for sites and paths on the learned potential PET-MAD-S v1.6.0, corrected to the DFT points so far, 2 runs (85 atoms): 495 to 656 s each on 8 vCPUs (AMD EPYC).", "PBEsol points that settle a minimum, and its search for lower states, in the DFT code, 2 runs (85 atoms): 421 to 579 s each on 16 vCPUs (AMD EPYC, Intel Xeon).", "PBEsol points that settle a saddle, and its search for lower states, in the DFT code, 3 runs (85 atoms): 683 to 1,951 s each on 16 vCPUs (AMD EPYC, Intel Xeon).", "PBEsol single point of a clean slab, with the search for lower states, in the DFT code (84 atoms): 331 s on 16 vCPUs (AMD EPYC).", "PBEsol states of a free atom in the DFT code (1 atoms): 10 s on 8 vCPUs (AMD EPYC).", "PBEsol single points for the adatom's vibrations in the DFT code, 3 runs (85 atoms): 166 to 413 s each on 16 vCPUs (AMD EPYC, Intel Xeon).", "r²SCAN+rVV10 single point of a clean slab, with the search for lower states, in the DFT code (84 atoms): 2,561 s on 16 vCPUs (AMD EPYC).", "r²SCAN+rVV10 states of a free atom in the DFT code (1 atoms): 34 s on 8 vCPUs (AMD EPYC).", "r²SCAN+rVV10 points that settle a minimum, and its search for lower states, in the DFT code (85 atoms): 2,231 s on 16 vCPUs (AMD EPYC).", "r²SCAN+rVV10 points that settle a saddle, and its search for lower states, in the DFT code, 3 runs (85 atoms): 2,360 to 3,343 s each on 16 vCPUs (AMD EPYC, Intel Xeon).", "RPBE relaxation of a bulk metal in the DFT code (1 atoms): 9 s on 8 vCPUs (AMD EPYC).", "RPBE relaxation of a clean slab, 2 runs (84 atoms): 121 to 388 s each on 16 vCPUs (AMD EPYC).", "RPBE single point of a clean slab, with the search for lower states, in the DFT code (84 atoms): 353 s on 16 vCPUs (AMD EPYC).", "RPBE states of a free atom in the DFT code (1 atoms): 9 s on 8 vCPUs (AMD EPYC).", "RPBE points that settle a minimum, and its search for lower states, in the DFT code (85 atoms): 858 s on 16 vCPUs (Intel Xeon).", "RPBE points that settle a saddle, and its search for lower states, in the DFT code, 3 runs (85 atoms): 550 to 1,192 s each on 16 vCPUs (AMD EPYC, Intel Xeon)."]}